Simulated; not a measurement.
{"formula": "Ti7VN8", "space_group": "Fm-3m", "property": "dilute substitutional solute", "of": {"solute": "Cu"}, "method": {"name": "r²SCAN supercell, relaxed in a fixed cell and corrected for its strain", "program": "dft", "known_error": "In pure non-magnetic metals, plain r²SCAN missed 22 measured heats of solution by 0.13 eV on average and up to 0.5, 32 changes of volume by 0.6 Å³ and up to 3.8, with transition metals' the worst, and 18 bindings with a vacancy by 0.07 eV and up to 0.2, and all three heats at saturation were 0.3 to 0.7 eV too high; no compound was checked; no magnet was checked in this functional."}, "notes": ["One atom of Cu took the place of one of Ti or V or N in a ferrimagnetic supercell of 96 atoms that repeats every 10.4 Å, and the atoms were relaxed in the fixed cell. Each of five unlike sites was calculated.", "No site between the atoms was calculated. Each relaxation kept its starting symmetry, so a lower form with less would have been missed. Zero-point motion and the entropy of vibrations are left out.", "An element's sites are numbered in the order in which the structure lists them.", "The remaining notes are on the crystal's structure and ground state.", "r²SCAN can give a metal moments that are too large, or that the real one lacks, and can choose the wrong order."], "structure": {"cell": {"a": 8.452}, "sites": [["Ti", "4a", 0, 0, 0], ["Ti", "24d", 0, 0.25, 0.25], ["V", "4b", 0.5, 0.5, 0.5], ["N", "8c", 0.25, 0.25, 0.25], ["N", "24e", 0.249, 0, 0]], "relaxed_in": "r²SCAN", "starting_structure": "an ordered model of a disordered alloy, made by putting other elements into a structure from the Materials Project or the Crystallography Open Database and relaxing it with the learned potential PET-OMat"}, "values": {"replaces": "Ti", "site": ["Ti", "4a", 0, 0, 0], "heat_of_solution_from_its_element_eV": 1.51, "chemical_potential_of_the_replaced_atom_for_that_heat_from_its_element_eV": -2.86, "heat_of_solution_at_saturation_eV": 1.51, "change_of_volume_Å3_per_solute_atom": -0.4}, "ground_state": {"method": "r²SCAN", "program": "dft", "energy_above_hull_meV_per_atom": 5, "magnetic_order": "ferrimagnetic"}, "notes_on_the_results": {"notes": ["Its heat of solution on Ti1 is 1.51 eV, counted from fcc Cu (space group Fm-3m). That is for the growth of the host that favours the solute most, with a chemical potential, counted from the element at 0 K, of −2.86 eV for Ti, in equilibrium with N₂ gas at 1000 K and 1 bar and solid VN from the Materials Project. It would be 1.71 eV on V, 1.84 eV on Ti2, 4.25 eV on N2 and 4.33 eV on N1, in the growth that favours each. So those differences aren't site preferences. In a growth in which the host is poorest in Ti, the Cu prefers the site of Ti1 to that of V by 0.21 eV. In a growth in which the host is poorest in V, the Cu prefers the site of Ti1 to that of V by 0.21 eV. In a growth in which the host is poorest in N, the Cu prefers the site of Ti1 to that of V by 0.21 eV. None of the compounds of Cu that were calculated would form first in that growth, so the heat at saturation is the same. The higher that is, the less dissolves.", "Relaxing moves the nearest atoms: 6 N by 0.07 Å outwards on average. By the cell's stress and the host's bulk modulus, each atom of Cu would shrink the crystal by 0.4 Å³, or 4% of a mean atom's volume. The Cu has next to no moment. It changes the crystal's net moment by +1.03 μB."]}, "run_times": {"this_property": ["Choice of a supercell: 2 s on 16 vCPUs (Intel Xeon).", "r²SCAN single point, 17 runs (spin-polarised): from 31 s (16 atoms, 1,080 k-points) to 12 min (96 atoms, 180 k-points) on 16 vCPUs, summing to 52 min.", "r²SCAN single point (96 atoms, 180 k-points, spin-polarised): 6.0 min on 32 vCPUs (AMD EPYC).", "r²SCAN relaxation in a fixed cell, 10 runs (96 atoms, 3×3×3 k-mesh, spin-polarised): from 91 s (4 steps) to 4.7 min (6 steps) on 16 vCPUs (AMD EPYC), summing to 28 min.", "Together these used 24 vCPU-hours.", "Its runs, timed or not, include those on the perfect crystal, but not any shared ones behind its elements' energies and its competing phases."]}}